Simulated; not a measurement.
{"formula": "ScOF", "space_group": "P2_1/c", "property": "effective masses", "method": {"name": "r²SCAN without spin–orbit coupling or phonons, as the bare bands' conductivity masses, averaged over each edge's carriers at 300 K", "program": "The DFT code and BoltzTraP2 26.3.1"}, "notes": ["A carrier's mass is the harmonic mean over directions.", "The distance to the next band is the least at one k-point, among the states within 0.1 eV of the edge.", "Coordinates of k are in the reciprocal axes of the conventional cell.", "The remaining notes are on the crystal's structure and ground state.", "The gap in r²SCAN is typically 20 to 30% too narrow, by our tests."], "caution": "Some of these results are doubtful; see the notes after them.", "values": {"electron_mass_mₑ": 5.8, "electron_masses_by_direction_mₑ": {"at 39° from a": 3.2, "at 39° from the normal to the ab plane": 7.2, "along b": 14}, "electron_density_of_states_mass_mₑ": 13, "effective_density_of_conduction_states_at_300_K_per_cm3": 1.1e+21, "conduction_bottom_at": "near k = (0.42, 0.08, −0.17)", "distance_to_the_next_conduction_band_eV": 0.0, "hole_mass_mₑ": 3.1, "hole_masses_by_direction_mₑ": {"normal to the ab plane": 1.3, "along b": 5.6, "along a": 27}, "hole_density_of_states_mass_mₑ": 10, "effective_density_of_valence_states_at_300_K_per_cm3": 8.4e+20, "valence_top_at": "near k = (0, 0.31, 0)", "distance_to_the_next_valence_band_eV": 0.0}, "structure": {"cell": {"a": 5.267, "b": 4.924, "c": 5.694, "beta": 91.53}, "sites": [["Sc", "4e", 0.2168, 0.0095, 0.3249], ["O", "4e", 0.0784, 0.2278, 0.5948], ["F", "4e", 0.4266, 0.7225, 0.1176]], "relaxed_in": "r²SCAN", "starting_structure": "a calculated one from the Materials Project"}, "ground_state": {"method": "r²SCAN", "program": "dft", "energy_above_hull_meV_per_atom": 70, "magnetic_order": "none"}, "notes_on_the_results": {"notes": ["The remaining notes are on the crystal's structure and ground state.", "The crystal lies 70 meV per atom above another structure of this formula, one from the Materials Project in space group P2_1/c too but with its atoms arranged differently."], "on_the_method": {"known_error": "We have no test on bands as narrow as its electrons' and holes', whose masses depend strongly on the functional, and whose real carriers often hop as small polarons."}}, "run_times": {"this_property": ["r²SCAN single point with band energies, 2 runs (12 atoms, 72 k-points): 6 s (bands at 2 k-points) and 18 s (bands at 109 k-points) on 4 vCPUs (Intel Xeon).", "r²SCAN single point with band energies, 4 runs (12 atoms, 72 k-points): from 6 s (bands at 297 k-points) to 11 s (bands at 320 k-points) on 16 vCPUs (AMD EPYC), summing to 31 s.", "BoltzTraP2, band interpolation and Boltzmann transport (12 atoms, 7 bands, 633 irreducible k-points): 10 s on 4 vCPUs (AMD EPYC).", "Together these used 11 vCPU-minutes."]}}